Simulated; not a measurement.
{"material": "amorphous La₀.₈Mg₀.₂O₁.₄ on GaN", "family": "amorphous insulators on GaN and silicon carbide", "design": {"channel": "GaN", "host": "La", "guest": "Mg", "share": 0.2, "nitrogen": 0}, "what": "one cell of amorphous La₀.₈Mg₀.₂O₁.₄", "formula": "La32Mg8O56", "method": "Quenched from the melt with the learned potential PET-MAD, which also gave the vibrations, and relaxed with its cell in r²SCAN (our DFT code). The gap with vibrations is from one snapshot, so its difference from the gap at rest is noisy. A gap is at Γ. It passes over one filled level for every 20 anions, and up to as many empty ones that are spread over fewer than ten atoms. The optical permittivity is from r²SCAN in VASP.", "check_against_measurements": {"summary": "Barriers for holes were compared with 18 photoemission values from three groups, mostly of simple oxides on GaN. A change of insulator within one group's values was 0.63 eV off, against 1.03 eV for predicting no change, but among the metal oxides alone it was hardly better than predicting no change. Barriers for electrons failed the same check (1.6 eV off, no better than no change), and oxynitrides, the interface's own dipole and the other properties are unchecked.", "properties": {"barrier for holes": {"bar": "missed, with an error in a change of 0.63 eV, where 0.5 was allowed and predicting no change gives 1.03", "least_change_taken_as_resolved": "0.65 eV"}}, "failed": {"barrier for electrons": "an error in a change of 1.63 eV, against a bar of 0.50 and 1.60 for predicting no change"}}, "known_limit": "Against 12 measured cases on GaN and SiC, ten of this method's conduction edges were within about 0.8 eV, as often high as low. MgO's was about 3 eV too low, and that of an oxide of Al and Ti 1.5 eV too high. So a change in the barrier for electrons between insulators was no better than predicting none.", "caveats": ["By our own rule, a cell is partly crystallised if its cations' strongest Bragg peak is over half a perfect crystal's. Glassy ones have 0.15 to 0.4 of it, and some lie between.", "The hybrid's gaps of these glasses can miss those of real films by about 2 eV either way. Silica's is 9.9 eV against a measured 8.9 (Afanas'ev and Stesmans, 2000), and MgO's barriers on GaN are 2.3 eV for holes and 0.1 for electrons, against a measured 1.2 and 2.8 (Supardan and colleagues, 2019)."], "quench_ps": 14.1, "partly_crystallised": false, "density_g_cm3": 5.692, "optical_permittivity_zz": 4.084, "gap_ev": {"r2scan": 3.692, "hse06": 4.664, "dielectric_dependent_pbe0": 5.352, "dielectric_dependent_pbe0_with_vibrations": 5.082}, "cations": {"La": {"anions_around": 6.25, "median_bond_angstrom": 2.462}, "Mg": {"anions_around": 4.25, "median_bond_angstrom": 1.999}}, "largest_force_left_ev_angstrom": 0.041, "structure_from_learned_potential": {"lattice_angstrom": [[11.732, 0.0, 0.0], [0.0, 11.732, 0.0], [0.0, 0.0, 11.732]], "sites_fractional": [["La", 0.2933, 0.5043, 0.6166], ["O", 0.8789, 0.7709, 0.9416], ["O", 0.2505, 0.4198, 0.9292], ["Mg", 0.5307, 0.4901, 0.108], ["La", 0.0693, 0.8998, 0.9431], ["La", 0.7451, 0.1198, 0.3178], ["La", 0.2629, 0.2782, 0.0793], ["La", 0.2035, 0.1658, 0.7099], ["O", 0.4677, 0.8994, 0.7773], ["O", 0.1924, 0.0385, 0.0597], ["O", 0.5389, 0.9841, 0.0433], ["La", 0.2346, 0.8953, 0.2113], ["O", 0.6876, 0.9276, 0.2469], ["Mg", 0.9844, 0.6446, 0.9807], ["O", 0.3168, 0.804, 0.9712], ["La", 0.85, 0.3807, 0.077], ["La", 0.5046, 0.7305, 0.9007], ["O", 0.5607, 0.8088, 0.507], ["La", 0.7442, 0.8995, 0.0529], ["Mg", 0.7679, 0.2937, 0.5267], ["O", 0.6539, 0.7285, 0.029], ["O", 0.5804, 0.1489, 0.2187], ["Mg", 0.5302, 0.9885, 0.2116], ["O", 0.0871, 0.7939, 0.1044], ["Mg", 0.7615, 0.6458, 0.9342], ["La", 0.477, 0.7105, 0.3322], ["O", 0.3663, 0.3418, 0.451], ["O", 0.9754, 0.7996, 0.4338], ["La", 0.3624, 0.9971, 0.9363], ["La", 0.0128, 0.3445, 0.4669], ["La", 0.2519, 0.1607, 0.3932], ["O", 0.1209, 0.2801, 0.3053], ["Mg", 0.0669, 0.4121, 0.2051], ["O", 0.3507, 0.1982, 0.2304], ["La", 0.6066, 0.192, 0.0241], ["La", 0.8312, 0.8327, 0.7451], ["O", 0.1953, 0.6784, 0.5966], ["La", 0.7549, 0.425, 0.754], ["O", 0.0253, 0.5495, 0.1096], ["O", 0.4867, 0.1516, 0.861], ["La", 0.7539, 0.4921, 0.3372], ["O", 0.4062, 0.6094, 0.4841], ["O", 0.0945, 0.4596, 0.6518], ["O", 0.2336, 0.4452, 0.1713], ["O", 0.7519, 0.2316, 0.6772], ["La", 0.444, 0.934, 0.5802], ["La", 0.0024, 0.6471, 0.5702], ["O", 0.6727, 0.4175, 0.1607], ["O", 0.1098, 0.1681, 0.5419], ["O", 0.2698, 0.6947, 0.2514], ["O", 0.834, 0.4423, 0.5414], ["O", 0.7973, 0.7149, 0.5955], ["La", 0.8712, 0.1414, 0.8387], ["O", 0.8912, 0.0159, 0.682], ["La", 0.9911, 0.0009, 0.4979], ["La", 0.2781, 0.5087, 0.3466], ["O", 0.9393, 0.0215, 0.9978], ["O", 0.4432, 0.5718, 0.9961], ["O", 0.7243, 0.9887, 0.8649], ["O", 0.2109, 0.9767, 0.797], ["O", 0.1253, 0.6397, 0.8915], ["O", 0.6678, 0.6321, 0.7984], ["O", 0.334, 0.3239, 0.712], ["O", 0.3895, 0.611, 0.7557], ["O", 0.4646, 0.5192, 0.2554], ["La", 0.7578, 0.799, 0.4092], ["O", 0.877, 0.522, 0.9096], ["La", 0.2477, 0.6121, 0.052], ["La", 0.0175, 0.6848, 0.264], ["La", 0.0164, 0.1294, 0.1585], ["O", 0.5893, 0.0553, 0.6275], ["La", 0.4982, 0.2493, 0.6043], ["O", 0.82, 0.1754, 0.1397], ["O", 0.6393, 0.6222, 0.4174], ["O", 0.4108, 0.9134, 0.3007], ["La", 0.4352, 0.4185, 0.8601], ["O", 0.353, 0.1088, 0.5682], ["O", 0.6337, 0.2718, 0.4349], ["La", 0.0748, 0.4293, 0.848], ["O", 0.1117, 0.0156, 0.3181], ["O", 0.8288, 0.6621, 0.2745], ["O", 0.7516, 0.2988, 0.9136], ["Mg", 0.7538, 0.0761, 0.6017], ["O", 0.7957, 0.9849, 0.4667], ["O", 0.8797, 0.1936, 0.4563], ["La", 0.2199, 0.7615, 0.7623], ["O", 0.4688, 0.3357, 0.0507], ["O", 0.0478, 0.2994, 0.068], ["La", 0.4981, 0.3153, 0.2904], ["O", 0.0193, 0.7906, 0.7232], ["O", 0.0427, 0.2391, 0.8057], ["Mg", 0.581, 0.0281, 0.7934], ["O", 0.9111, 0.3929, 0.2722], ["O", 0.5695, 0.4242, 0.6897], ["La", 0.5851, 0.6288, 0.6043], ["O", 0.0815, 0.5356, 0.3916]]}, "structure_after_r2scan": {"lattice_angstrom": [[11.811, -0.15, -0.344], [-0.15, 11.324, 0.378], [-0.344, 0.378, 12.099]], "sites_fractional": [["La", 0.3059, 0.5269, 0.6033], ["O", 0.8876, 0.7452, 0.9533], ["O", 0.2325, 0.3476, 0.8903], ["Mg", 0.5702, 0.5225, 0.1009], ["La", 0.0671, 0.8853, 0.9247], ["La", 0.7787, 0.1875, 0.3267], ["La", 0.2526, 0.2677, 0.0791], ["La", 0.1822, 0.2001, 0.7303], ["O", 0.434, 0.8783, 0.7497], ["O", 0.1904, 0.0537, 0.0377], ["O", 0.4536, 0.005, 0.0892], ["La", 0.2836, 0.9329, 0.191], ["O", 0.6448, 0.8655, 0.2312], ["Mg", 0.0089, 0.6514, 0.0367], ["O", 0.3304, 0.8022, 0.9489], ["La", 0.8532, 0.3453, 0.0744], ["La", 0.5201, 0.7216, 0.8701], ["O", 0.5872, 0.7953, 0.4879], ["La", 0.7596, 0.8468, 0.0756], ["Mg", 0.7557, 0.3241, 0.5476], ["O", 0.6764, 0.6578, 0.0546], ["O", 0.6023, 0.1491, 0.2329], ["Mg", 0.538, 0.9928, 0.2376], ["O", 0.0995, 0.7915, 0.1025], ["Mg", 0.7807, 0.6124, 0.945], ["La", 0.5028, 0.7177, 0.3154], ["O", 0.3881, 0.3343, 0.4318], ["O", 0.9815, 0.8405, 0.4555], ["La", 0.3562, 0.0026, 0.9146], ["La", 0.0074, 0.3657, 0.4923], ["La", 0.2445, 0.1761, 0.4044], ["O", 0.1488, 0.365, 0.3674], ["Mg", 0.061, 0.4032, 0.2214], ["O", 0.3384, 0.1917, 0.2409], ["La", 0.5908, 0.1702, 0.0327], ["La", 0.8136, 0.8122, 0.7612], ["O", 0.2051, 0.7098, 0.5841], ["La", 0.7325, 0.4159, 0.7734], ["O", 0.9599, 0.5259, 0.1376], ["O", 0.4993, 0.1271, 0.8486], ["La", 0.8226, 0.5487, 0.2726], ["O", 0.4291, 0.6016, 0.4693], ["O", 0.0985, 0.476, 0.6494], ["O", 0.2132, 0.457, 0.1556], ["O", 0.717, 0.232, 0.6829], ["La", 0.4459, 0.9159, 0.5395], ["La", 0.9924, 0.6632, 0.579], ["O", 0.6897, 0.4074, 0.1617], ["O", 0.1063, 0.1783, 0.5517], ["O", 0.2948, 0.7113, 0.2418], ["O", 0.8127, 0.4721, 0.5973], ["O", 0.8034, 0.7335, 0.5911], ["La", 0.8495, 0.1398, 0.8318], ["O", 0.8506, 0.0094, 0.6903], ["La", 0.9795, 0.0119, 0.5513], ["La", 0.2986, 0.5024, 0.3299], ["O", 0.9224, 0.9965, 0.9699], ["O", 0.4559, 0.5612, 0.9795], ["O", 0.665, 0.8978, 0.8773], ["O", 0.1881, 0.9943, 0.7919], ["O", 0.1268, 0.6324, 0.9247], ["O", 0.6859, 0.634, 0.8022], ["O", 0.3323, 0.3236, 0.6864], ["O", 0.3619, 0.6058, 0.7632], ["O", 0.4648, 0.5231, 0.2245], ["La", 0.7717, 0.8263, 0.3989], ["O", 0.8766, 0.4822, 0.909], ["La", 0.2852, 0.6305, 0.0585], ["La", 0.0626, 0.7666, 0.3013], ["La", 0.0099, 0.0713, 0.1374], ["O", 0.5853, 0.0358, 0.6157], ["La", 0.4938, 0.2428, 0.5985], ["O", 0.8276, 0.1394, 0.1451], ["O", 0.6835, 0.6192, 0.378], ["O", 0.4245, 0.9219, 0.3349], ["La", 0.4209, 0.4038, 0.8537], ["O", 0.3569, 0.096, 0.5459], ["O", 0.6371, 0.2775, 0.4423], ["La", 0.0653, 0.4533, 0.8399], ["O", 0.13, 0.9923, 0.2888], ["O", 0.876, 0.7716, 0.2322], ["O", 0.7339, 0.2693, 0.9263], ["Mg", 0.7373, 0.0912, 0.5829], ["O", 0.7961, 0.0152, 0.4488], ["O", 0.8707, 0.2161, 0.5141], ["La", 0.2333, 0.7739, 0.7532], ["O", 0.4564, 0.3057, 0.0346], ["O", 0.0475, 0.2698, 0.1161], ["La", 0.5094, 0.3134, 0.2833], ["O", 0.0174, 0.7991, 0.7324], ["O", 0.0037, 0.2549, 0.8], ["Mg", 0.5658, 0.9981, 0.7725], ["O", 0.9066, 0.3557, 0.3038], ["O", 0.5507, 0.4344, 0.6888], ["La", 0.6357, 0.605, 0.5635], ["O", 0.9952, 0.5887, 0.3984]]}, "run_times": ["r²SCAN and HSE06 on the channel's crystal in our DFT code (4 atoms): 11 s on 16 vCPUs (Intel Xeon).", "melt, quench and vibrations of the glass with PET-MAD, 6 runs (96 atoms): 672 to 782 s each on 4 vCPUs (Intel Xeon).", "r²SCAN relaxation of the glass in our DFT code, 6 runs (96 atoms): 94 to 1,003 s each on 16 vCPUs (AMD EPYC).", "levels of the glass in our DFT code, once with HSE06 and twice with dielectric-dependent PBE0, 6 runs (96 atoms): 298 to 543 s each on 16 vCPUs (AMD EPYC, Intel Xeon).", "melt and quench of the insulator on the channel with PET-MAD, 10 runs (273 atoms): 1,064 to 3,438 s each on 16 vCPUs (AMD EPYC).", "r²SCAN relaxation of the stack in our DFT code, 10 runs (363 atoms): 436 to 802 s each on 16 vCPUs (AMD EPYC, Intel Xeon)."]}